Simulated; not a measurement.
{"formula": "Mg2Au3Al2", "space_group": "C2/m", "property": "plasma frequency and Fermi velocity", "method": {"name": "r²SCAN", "program": "The DFT code and BoltzTraP2 26.3.1", "known_error": "In our tests on 28 metals, its plasma frequencies missed the measured ones by 13% in the median and were mostly too high, most of all in the magnets Fe and FeSn, at 1.7 and 2.6 times the measured."}, "notes": ["BoltzTraP2 interpolated the bands from 841 irreducible k-points. The sums over the Fermi surface are at 300 K, without spin–orbit coupling. The plasma frequency is Drude's, unscreened. All electrons are taken to have one mean free path λ, which isn't calculated. Correlations that make electrons heavier are left out."], "structure": {"cell": {"a": 7.835, "b": 4.527, "c": 7.617, "beta": 110.28}, "sites": [["Mg", "4i", 0.3803, 0, 0.1386], ["Au", "2a", 0, 0, 0], ["Au", "4i", 0.2392, 0, 0.7232], ["Al", "4i", 0.1265, 0, 0.3732]], "relaxed_in": "r²SCAN", "starting_structure": "a calculated one from the Alexandria database"}, "values": {"plasma_frequency_eV": 6.93, "rms_fermi_velocity_1e5_m_per_s": 10.2, "resistivity_times_mean_free_path_1e-16_ohm_m2": 11.0, "lowest_plasma_frequency_eV": 6.8, "highest_plasma_frequency_eV": 7.19, "resistivity_times_mean_free_path_along_best_axis_1e-16_ohm_m2": 10.2, "resistivity_times_mean_free_path_along_worst_axis_1e-16_ohm_m2": 11.5}, "ground_state": {"method": "r²SCAN", "program": "dft", "energy_above_hull_meV_per_atom": 69, "magnetic_order": "none"}, "notes_on_the_results": {"notes": ["The plasma frequency is 7.19 eV at 3° from the normal to the ab plane, 6.81 along b and 6.80 at 3° from a, with a root mean square of 6.93. On their own k-mesh, these sums have 0.32 states per eV and atom at the Fermi level.", "The resistivity times λ is 10.2 × 10⁻¹⁶ Ω m² at 3° from the normal to the ab plane and 11.5 across that direction, with a harmonic mean of 11.0.", "The remaining notes are on the crystal's structure and ground state.", "The crystal's structure is within 0.1 Å of space group R-3m.", "The crystal's relaxation began in space group P-1 with 7 atoms in the primitive cell, and ended within 0.03 Å of the higher symmetry of space group C2/m."]}, "run_times": {"this_property": ["r²SCAN single point with band energies, 3 runs (7 atoms, 405 k-points): from 8 s (bands at 320 k-points) to 20 s (bands at 841 k-points) on 16 vCPUs (AMD EPYC), summing to 37 s.", "BoltzTraP2, band interpolation and Boltzmann transport, 2 runs (7 atoms, 5 bands): 14 s (304 irreducible k-points) and 14 s (841 irreducible k-points) on 4 vCPUs (AMD EPYC).", "Together these used 12 vCPU-minutes."]}}